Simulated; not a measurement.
{"material": "amorphous Si₁O₀.₈N₀.₈ on In₂AsP", "family": "amorphous insulators on silicon, germanium and other cubic channels", "design": {"channel": "In2AsP", "host": "Si", "guest": null, "share": 0.2, "nitrogen": 0.5}, "what": "one periodic stack of amorphous Si₁O₀.₈N₀.₈ and In₂AsP(001), with two interfaces", "formula": "In48As20N60O60P20Si69", "method": "A stack is periodic, with two abrupt interfaces on In₂AsP(001), and has no native oxide, interlayer, hydrogen or fixed charge. Both of the channel's faces end in In. The insulator has just enough extra anions to take the electrons of the faces' cut bonds. The channel is an unstrained, ordered cell of eight atoms, and not a random alloy. The insulator was melted and quenched between the faces by the learned potential PET-MAD, with every mass set to 25 u, under restraints that keep the channel whole, its back bonds free of anions, the anions apart and the film unpolarised. Then r²SCAN relaxed it for up to about eight steps at one k-point, with the channel's inner planes held, and lined up the two sides by the potentials at their atoms. The insulator's edges are medians over 5 cells of the glass alone, which PET-MAD quenched and r²SCAN relaxed. They are from PBE0 with 1/ε∞ of exact exchange, in one snapshot of PET-MAD's zero-point and 300 K vibrations. The channel's edges are HSE06's at r²SCAN's lattice, with the valence edge raised as spin–orbit coupling raises r²SCAN's. The code is our DFT code, but for the channel's lattice and spin–orbit shift and the glass's ε∞, which are VASP's.", "check_against_measurements": {"summary": "This method failed its check, against internal photoemission from one group on 12 channels and photoemission from seven groups on silicon. Between channels, a change in the insulator's conduction edge over the channel's valence edge was 0.68 eV off (root mean square), where 0.5 was allowed and predicting no change gives 0.70. A change of insulator was 0.69 eV off for electrons, against 0.64, and 0.87 for holes, against 0.92. Without silica, both were about twice as far off as predicting no change. Against internal photoemission, the conduction edges of insulators other than silica lay 0.5 eV too low on silicon, on average, and 0.5 eV too high on germanium. Barriers for holes were 0.7 eV too high on average, and Al₂O₃'s and HfO₂'s on silicon 0.9 to 2.3 eV too high. Nine of the alloy channels weren't compared, SiGe among them. The channel's gap, which the barrier for electrons subtracts, is unchecked, as are the density, the permittivity and the bonds.", "properties": {}}, "caveats": ["The potential feels no long-range field, and it sets where the ions near the interface end up, and so the interface's dipole. Melting eight pairs again in r²SCAN moved their mean barriers by up to 0.7 eV, and the standard errors leave that out.", "A stack has a gap if r²SCAN gives it over 0.3 eV at its one k-point. The others are averaged in, and the mean is unsound if they are the majority.", "By our own rule, a cell is partly crystallised if its cations' strongest Bragg peak is over half a perfect crystal's. Glassy ones have 0.15 to 0.4 of it, and some lie between.", "The hybrid's gaps of these glasses can miss those of real films by about 2 eV either way. Silica's is 9.9 eV against a measured 8.9 (Afanas'ev and Stesmans, 2000)."], "this_stack": {"electron_barrier_ev": 4.264, "hole_barrier_ev": 1.421, "r2scan_gap_at_one_k_point_ev": 0.421}, "mean_of_all_stacks": {"electron_barrier_ev": 3.92, "hole_barrier_ev": 1.765, "percent_with_a_gap": 50.0}, "partly_crystallised": false, "strongest_bragg_peak_of_the_cations": 0.151, "mean_atom_of_the_channel_faces": {"bonds_to_insulator_anions": 1.938, "bonds_to_insulator_cations": 0.438, "bonds_along_the_face": 0.0, "share_with_under_four_bonds": 0.25}, "largest_force_left_ev_angstrom": 0.118, "quench_ps": 13.8, "structure_from_learned_potential": {"lattice_angstrom": [[12.012, 0.0, 0.0], [0.0, 12.012, 0.0], [0.0, 0.0, 34.295]], "sites_fractional": [["In", 0.0707, 0.0044, 0.4397], ["In", 0.2691, 0.2495, 0.4242], ["In", 0.0168, 0.4765, 0.4342], ["In", 0.185, 0.7356, 0.4448], ["In", 0.4919, 0.993, 0.428], ["In", 0.7769, 0.3038, 0.4274], ["In", 0.4567, 0.5716, 0.474], ["In", 0.7257, 0.7362, 0.4385], ["P", 0.1262, 0.3648, 0.386], ["As", 0.3898, 0.1255, 0.3819], ["P", 0.1203, 0.8675, 0.3886], ["As", 0.3554, 0.6326, 0.4066], ["P", 0.6122, 0.4, 0.3986], ["As", 0.8833, 0.1237, 0.4024], ["P", 0.6252, 0.8706, 0.3917], ["As", 0.8782, 0.6227, 0.3978], ["In", 0.995, 0.2394, 0.3489], ["In", 0.2437, 0.9959, 0.3474], ["In", 0.995, 0.744, 0.3485], ["In", 0.2492, 0.5058, 0.3515], ["In", 0.5242, 0.2671, 0.3487], ["In", 0.7508, 0.0084, 0.3519], ["In", 0.4937, 0.7437, 0.3523], ["In", 0.7455, 0.502, 0.3511], ["P", 0.125, 0.125, 0.3065], ["As", 0.375, 0.375, 0.3065], ["P", 0.125, 0.625, 0.3065], ["As", 0.375, 0.875, 0.3065], ["P", 0.625, 0.125, 0.3065], ["As", 0.875, 0.375, 0.3065], ["P", 0.625, 0.625, 0.3065], ["As", 0.875, 0.875, 0.3065], ["In", 0.004, 0.0, 0.2627], ["In", 0.246, 0.25, 0.2627], ["In", 0.004, 0.5, 0.2627], ["In", 0.246, 0.75, 0.2627], ["In", 0.504, 0.0, 0.2627], ["In", 0.746, 0.25, 0.2627], ["In", 0.504, 0.5, 0.2627], ["In", 0.746, 0.75, 0.2627], ["P", 0.125, 0.375, 0.2189], ["As", 0.375, 0.125, 0.2189], ["P", 0.125, 0.875, 0.2189], ["As", 0.375, 0.625, 0.2189], ["P", 0.625, 0.375, 0.2189], ["As", 0.875, 0.125, 0.2189], ["P", 0.625, 0.875, 0.2189], ["As", 0.875, 0.625, 0.2189], ["In", 0.004, 0.25, 0.1751], ["In", 0.246, 0.0, 0.1751], ["In", 0.004, 0.75, 0.1751], ["In", 0.246, 0.5, 0.1751], ["In", 0.504, 0.25, 0.1751], ["In", 0.746, 0.0, 0.1751], ["In", 0.504, 0.75, 0.1751], ["In", 0.746, 0.5, 0.1751], ["P", 0.125, 0.125, 0.1313], ["As", 0.375, 0.375, 0.1313], ["P", 0.125, 0.625, 0.1313], ["As", 0.375, 0.875, 0.1313], ["P", 0.625, 0.125, 0.1313], ["As", 0.875, 0.375, 0.1313], ["P", 0.625, 0.625, 0.1313], ["As", 0.875, 0.875, 0.1313], ["In", 0.0054, 0.0013, 0.0907], ["In", 0.2549, 0.2418, 0.0881], ["In", 0.0132, 0.4916, 0.0899], ["In", 0.2505, 0.7439, 0.0901], ["In", 0.5176, 0.9927, 0.0872], ["In", 0.7478, 0.2493, 0.0858], ["In", 0.5061, 0.5005, 0.0852], ["In", 0.7472, 0.749, 0.0855], ["P", 0.1272, 0.3653, 0.048], ["As", 0.3874, 0.1157, 0.047], ["P", 0.1248, 0.8676, 0.0513], ["As", 0.3616, 0.6269, 0.0393], ["P", 0.6282, 0.3757, 0.0376], ["As", 0.8987, 0.1339, 0.043], ["P", 0.6399, 0.8851, 0.0398], ["As", 0.8921, 0.6198, 0.0449], ["In", 0.053, 0.2232, 0.9992], ["In", 0.2418, 0.9866, 0.0079], ["In", 0.9864, 0.7777, 0.004], ["In", 0.2354, 0.4845, 0.0019], ["In", 0.4826, 0.2548, 0.9992], ["In", 0.798, 0.9889, 0.0027], ["In", 0.378, 0.7476, 0.9763], ["In", 0.7485, 0.5177, 0.0022], ["N", 0.2516, 0.5833, 0.8781], ["Si", 0.3675, 0.9487, 0.9341], ["Si", 0.8745, 0.8344, 0.8026], ["N", 0.859, 0.0339, 0.6259], ["N", 0.8917, 0.9938, 0.6946], ["O", 0.5482, 0.4003, 0.7858], ["N", 0.6569, 0.7419, 0.5545], ["Si", 0.5435, 0.0132, 0.589], ["O", 0.3132, 0.8374, 0.7447], ["Si", 0.0067, 0.7925, 0.5129], ["Si", 0.083, 0.5543, 0.509], ["O", 0.8803, 0.0943, 0.9247], ["N", 0.0997, 0.5467, 0.818], ["N", 0.1498, 0.4869, 0.9488], ["O", 0.4813, 0.5113, 0.6686], ["Si", 0.3769, 0.3461, 0.9345], ["Si", 0.349, 0.8483, 0.5841], ["Si", 0.4244, 0.4541, 0.775], ["O", 0.421, 0.0397, 0.4782], ["N", 0.2443, 0.8844, 0.9483], ["O", 0.8617, 0.445, 0.6898], ["N", 0.2473, 0.5299, 0.6704], ["O", 0.1509, 0.6, 0.5496], ["N", 0.7382, 0.8431, 0.819], ["O", 0.8254, 0.8138, 0.9801], ["O", 0.0523, 0.854, 0.8935], ["O", 0.3667, 0.2728, 0.7677], ["N", 0.3, 0.7064, 0.5794], ["Si", 0.3899, 0.5802, 0.8923], ["N", 0.8855, 0.7812, 0.653], ["O", 0.2416, 0.9572, 0.6851], ["O", 0.2919, 0.164, 0.7112], ["Si", 0.2404, 0.7373, 0.7654], ["Si", 0.5898, 0.8296, 0.6858], ["N", 0.1124, 0.8251, 0.5454], ["Si", 0.1959, 0.9247, 0.5223], ["O", 0.8128, 0.6522, 0.5982], ["Si", 0.8809, 0.0622, 0.7979], ["Si", 0.4756, 0.0638, 0.667], ["N", 0.9723, 0.252, 0.586], ["N", 0.9402, 0.2233, 0.6673], ["O", 0.4096, 0.4525, 0.9074], ["N", 0.6612, 0.7977, 0.639], ["O", 0.4507, 0.0845, 0.7685], ["Si", 0.4349, 0.6702, 0.8097], ["N", 0.3075, 0.3344, 0.658], ["O", 0.0337, 0.6443, 0.9008], ["Si", 0.7661, 0.6988, 0.6402], ["N", 0.1735, 0.1384, 0.4559], ["Si", 0.1335, 0.551, 0.9042], ["O", 0.6972, 0.1734, 0.8922], ["N", 0.8319, 0.7639, 0.8999], ["Si", 0.214, 0.6527, 0.6911], ["O", 0.6284, 0.5057, 0.7264], ["Si", 0.2881, 0.5635, 0.5633], ["Si", 0.8423, 0.3975, 0.8159], ["N", 0.8937, 0.8198, 0.7513], ["N", 0.726, 0.8619, 0.4857], ["Si", 0.8532, 0.4525, 0.5135], ["Si", 0.3068, 0.2817, 0.8109], ["Si", 0.6552, 0.4077, 0.7565], ["Si", 0.6222, 0.8306, 0.5928], ["O", 0.2432, 0.631, 0.7362], ["N", 0.1624, 0.4908, 0.4754], ["O", 0.385, 0.4372, 0.7296], ["O", 0.3684, 0.3894, 0.981], ["O", 0.6599, 0.2809, 0.74], ["N", 0.4489, 0.9212, 0.9749], ["Si", 0.7403, 0.8369, 0.8706], ["N", 0.4401, 0.6782, 0.9237], ["O", 0.7443, 0.9648, 0.8858], ["Si", 0.4061, 0.1758, 0.7369], ["O", 0.255, 0.9107, 0.6119], ["O", 0.0275, 0.9041, 0.9674], ["O", 0.5335, 0.982, 0.8267], ["O", 0.3412, 0.0774, 0.9247], ["N", 0.0866, 0.4255, 0.884], ["N", 0.0036, 0.1972, 0.5078], ["Si", 0.0239, 0.4452, 0.8421], ["Si", 0.1238, 0.3569, 0.9255], ["N", 0.1319, 0.0517, 0.5301], ["Si", 0.5245, 0.7846, 0.9081], ["Si", 0.9147, 0.9254, 0.6515], ["N", 0.673, 0.9631, 0.5792], ["Si", 0.0423, 0.2297, 0.6297], ["N", 0.2053, 0.1441, 0.987], ["N", 0.3252, 0.9164, 0.5403], ["N", 0.0723, 0.7013, 0.6926], ["O", 0.4609, 0.5841, 0.7756], ["O", 0.4796, 0.2603, 0.9396], ["Si", 0.7068, 0.206, 0.8463], ["Si", 0.8149, 0.9264, 0.7286], ["O", 0.8011, 0.0233, 0.7621], ["Si", 0.2765, 0.1937, 0.6642], ["O", 0.6925, 0.8901, 0.7117], ["N", 0.7055, 0.5805, 0.6611], ["N", 0.9938, 0.4516, 0.5259], ["O", 0.248, 0.4704, 0.5954], ["N", 0.4692, 0.9256, 0.6848], ["Si", 0.0444, 0.216, 0.8211], ["Si", 0.0012, 0.1489, 0.9114], ["O", 0.5606, 0.0757, 0.6304], ["O", 0.3826, 0.1823, 0.8331], ["N", 0.0455, 0.6783, 0.4857], ["N", 0.2916, 0.684, 0.8079], ["O", 0.8045, 0.1339, 0.8266], ["Si", 0.2391, 0.5583, 0.8276], ["N", 0.4845, 0.8784, 0.5946], ["O", 0.6543, 0.351, 0.6699], ["N", 0.8268, 0.3303, 0.5367], ["Si", 0.8353, 0.9017, 0.5129], ["O", 0.3629, 0.105, 0.6445], ["O", 0.7452, 0.3355, 0.8405], ["N", 0.6059, 0.7906, 0.8686], ["Si", 0.822, 0.2967, 0.5861], ["O", 0.4859, 0.0692, 0.5511], ["O", 0.2132, 0.2925, 0.5155], ["Si", 0.2678, 0.4079, 0.4942], ["N", 0.9489, 0.6012, 0.7574], ["O", 0.7514, 0.612, 0.954], ["Si", 0.2082, 0.4268, 0.6395], ["N", 0.1151, 0.0628, 0.9192], ["N", 0.0545, 0.9039, 0.6433], ["Si", 0.9714, 0.3048, 0.5387], ["N", 0.5078, 0.1723, 0.6996], ["N", 0.5429, 0.7116, 0.7026], ["Si", 0.6355, 0.2393, 0.6963], ["Si", 0.85, 0.1119, 0.6694], ["Si", 0.0287, 0.7623, 0.6503], ["O", 0.7474, 0.1813, 0.5876], ["N", 0.9735, 0.336, 0.8161], ["N", 0.8041, 0.4017, 0.6148], ["N", 0.6272, 0.8042, 0.9446], ["Si", 0.227, 0.1438, 0.9377], ["Si", 0.1566, 0.7233, 0.5752], ["O", 0.9293, 0.9506, 0.8179], ["O", 0.4392, 0.8915, 0.8994], ["N", 0.8608, 0.0199, 0.5427], ["Si", 0.9763, 0.3546, 0.6829], ["O", 0.5164, 0.8714, 0.5109], ["Si", 0.1765, 0.9806, 0.6439], ["O", 0.2958, 0.7523, 0.6749], ["O", 0.5041, 0.7815, 0.7996], ["O", 0.1775, 0.2416, 0.8154], ["Si", 0.5828, 0.5862, 0.6906], ["Si", 0.4378, 0.9781, 0.519], ["N", 0.5952, 0.6762, 0.4766], ["Si", 0.4872, 0.1062, 0.8141], ["Si", 0.9006, 0.4748, 0.7394], ["Si", 0.5898, 0.8568, 0.8243], ["N", 0.6782, 0.029, 0.9592], ["N", 0.3184, 0.4322, 0.8112], ["N", 0.1536, 0.1348, 0.6414], ["Si", 0.7611, 0.7445, 0.945], ["N", 0.2484, 0.2819, 0.9223], ["N", 0.8813, 0.778, 0.5358], ["O", 0.0059, 0.3889, 0.7283], ["N", 0.9692, 0.9281, 0.4908], ["N", 0.8965, 0.5162, 0.8361], ["O", 0.7276, 0.1492, 0.6829], ["Si", 0.1472, 0.1767, 0.5015], ["O", 0.1957, 0.8894, 0.476], ["N", 0.3461, 0.5048, 0.5228], ["Si", 0.7843, 0.0506, 0.5841], ["O", 0.5929, 0.1859, 0.8229], ["O", 0.4577, 0.6087, 0.8516], ["O", 0.0124, 0.1729, 0.8647], ["N", 0.0799, 0.3654, 0.6474], ["Si", 0.747, 0.0667, 0.9162], ["N", 0.7951, 0.4279, 0.7697], ["O", 0.9936, 0.1327, 0.7882], ["Si", 0.3672, 0.4531, 0.6838], ["Si", 0.1096, 0.9218, 0.9304], ["Si", 0.9686, 0.7511, 0.8815], ["Si", 0.9711, 0.6105, 0.8088], ["Si", 0.7466, 0.4436, 0.6545], ["Si", 0.9874, 0.056, 0.523], ["Si", 0.5919, 0.9183, 0.9728], ["N", 0.0205, 0.2674, 0.9396], ["Si", 0.0038, 0.7264, 0.7383], ["O", 0.1068, 0.7677, 0.767], ["Si", 0.7881, 0.6802, 0.5533], ["O", 0.085, 0.6949, 0.6138], ["N", 0.9497, 0.7382, 0.83], ["O", 0.3514, 0.3663, 0.4604], ["O", 0.8538, 0.4272, 0.4651], ["Si", 0.3376, 0.8661, 0.698], ["O", 0.7924, 0.5682, 0.5257], ["Si", 0.6189, 0.7858, 0.5075]]}, "structure_after_r2scan": {"lattice_angstrom": [[12.012, 0.0, 0.0], [0.0, 12.012, 0.0], [0.0, 0.0, 34.295]], "sites_fractional": [["In", 0.0691, 0.9997, 0.44], ["In", 0.2689, 0.2472, 0.4247], ["In", 0.0144, 0.4711, 0.4348], ["In", 0.1807, 0.7325, 0.4447], ["In", 0.4933, 0.9873, 0.4303], ["In", 0.7718, 0.2991, 0.4284], ["In", 0.4519, 0.5659, 0.475], ["In", 0.7214, 0.7336, 0.438], ["P", 0.1254, 0.3627, 0.386], ["As", 0.3933, 0.1232, 0.3835], ["P", 0.1207, 0.8656, 0.388], ["As", 0.3535, 0.629, 0.4071], ["P", 0.611, 0.3984, 0.3982], ["As", 0.8811, 0.1211, 0.4032], ["P", 0.6235, 0.8686, 0.3907], ["As", 0.8777, 0.6204, 0.3989], ["In", 0.9928, 0.2375, 0.3494], ["In", 0.2452, 0.9971, 0.3484], ["In", 0.9931, 0.742, 0.349], ["In", 0.2479, 0.5049, 0.3519], ["In", 0.523, 0.2656, 0.3488], ["In", 0.7506, 0.0079, 0.3521], ["In", 0.4895, 0.7407, 0.353], ["In", 0.7455, 0.5013, 0.3516], ["P", 0.125, 0.125, 0.3065], ["As", 0.375, 0.375, 0.3065], ["P", 0.125, 0.625, 0.3065], ["As", 0.375, 0.875, 0.3065], ["P", 0.625, 0.125, 0.3065], ["As", 0.875, 0.375, 0.3065], ["P", 0.625, 0.625, 0.3065], ["As", 0.875, 0.875, 0.3065], ["In", 0.004, 0.0, 0.2627], ["In", 0.246, 0.25, 0.2627], ["In", 0.004, 0.5, 0.2627], ["In", 0.246, 0.75, 0.2627], ["In", 0.504, 0.0, 0.2627], ["In", 0.746, 0.25, 0.2627], ["In", 0.504, 0.5, 0.2627], ["In", 0.746, 0.75, 0.2627], ["P", 0.125, 0.375, 0.2189], ["As", 0.375, 0.125, 0.2189], ["P", 0.125, 0.875, 0.2189], ["As", 0.375, 0.625, 0.2189], ["P", 0.625, 0.375, 0.2189], ["As", 0.875, 0.125, 0.2189], ["P", 0.625, 0.875, 0.2189], ["As", 0.875, 0.625, 0.2189], ["In", 0.004, 0.25, 0.1751], ["In", 0.246, 0.0, 0.1751], ["In", 0.004, 0.75, 0.1751], ["In", 0.246, 0.5, 0.1751], ["In", 0.504, 0.25, 0.1751], ["In", 0.746, 0.0, 0.1751], ["In", 0.504, 0.75, 0.1751], ["In", 0.746, 0.5, 0.1751], ["P", 0.125, 0.125, 0.1313], ["As", 0.375, 0.375, 0.1313], ["P", 0.125, 0.625, 0.1313], ["As", 0.375, 0.875, 0.1313], ["P", 0.625, 0.125, 0.1313], ["As", 0.875, 0.375, 0.1313], ["P", 0.625, 0.625, 0.1313], ["As", 0.875, 0.875, 0.1313], ["In", 0.0052, 0.0013, 0.0897], ["In", 0.255, 0.2415, 0.0874], ["In", 0.0122, 0.492, 0.0895], ["In", 0.2504, 0.7433, 0.0894], ["In", 0.5188, 0.9917, 0.087], ["In", 0.7478, 0.2487, 0.0856], ["In", 0.5041, 0.501, 0.0846], ["In", 0.7488, 0.7476, 0.0852], ["P", 0.124, 0.3626, 0.0473], ["As", 0.3877, 0.1141, 0.0468], ["P", 0.1238, 0.8667, 0.0507], ["As", 0.3603, 0.6263, 0.0377], ["P", 0.6254, 0.3742, 0.0379], ["As", 0.8955, 0.1317, 0.0419], ["P", 0.6367, 0.8779, 0.0398], ["As", 0.8906, 0.6185, 0.0442], ["In", 0.0528, 0.2175, 0.9982], ["In", 0.245, 0.984, 0.0071], ["In", 0.987, 0.7737, 0.0027], ["In", 0.2329, 0.4809, 0.0007], ["In", 0.4796, 0.2539, 0.9988], ["In", 0.7946, 0.9835, 0.0026], ["In", 0.3714, 0.746, 0.9741], ["In", 0.7394, 0.5214, 0.0023], ["N", 0.2492, 0.5775, 0.8771], ["Si", 0.367, 0.9461, 0.9333], ["Si", 0.8715, 0.8284, 0.8016], ["N", 0.8551, 0.0286, 0.6248], ["N", 0.8863, 0.9884, 0.6937], ["O", 0.5447, 0.3918, 0.7846], ["N", 0.6503, 0.7393, 0.5531], ["Si", 0.5395, 0.0095, 0.5882], ["O", 0.3099, 0.8313, 0.7439], ["Si", 0.0012, 0.79, 0.5124], ["Si", 0.0777, 0.552, 0.5086], ["O", 0.8798, 0.0871, 0.9243], ["N", 0.0968, 0.5407, 0.8175], ["N", 0.1471, 0.4824, 0.9478], ["O", 0.4771, 0.507, 0.6676], ["Si", 0.3738, 0.3419, 0.9337], ["Si", 0.3445, 0.8446, 0.5839], ["Si", 0.4207, 0.445, 0.7739], ["O", 0.4124, 0.0401, 0.4783], ["N", 0.2442, 0.8797, 0.9476], ["O", 0.8568, 0.4394, 0.689], ["N", 0.2437, 0.5248, 0.6691], ["O", 0.1458, 0.5976, 0.5489], ["N", 0.7352, 0.8378, 0.8182], ["O", 0.8242, 0.812, 0.9798], ["O", 0.0519, 0.8493, 0.8922], ["O", 0.3627, 0.2668, 0.7668], ["N", 0.2952, 0.7027, 0.5787], ["Si", 0.3871, 0.5753, 0.8912], ["N", 0.8813, 0.7756, 0.652], ["O", 0.2376, 0.9512, 0.6845], ["O", 0.2881, 0.1586, 0.7102], ["Si", 0.2378, 0.7307, 0.7645], ["Si", 0.586, 0.8244, 0.6854], ["N", 0.1065, 0.8222, 0.5451], ["Si", 0.1903, 0.9218, 0.5224], ["O", 0.8057, 0.6492, 0.597], ["Si", 0.8781, 0.056, 0.7974], ["Si", 0.4711, 0.0586, 0.6663], ["N", 0.9668, 0.2474, 0.5848], ["N", 0.9348, 0.2177, 0.6661], ["O", 0.4079, 0.4485, 0.9071], ["N", 0.6563, 0.7927, 0.6382], ["O", 0.4493, 0.0794, 0.7671], ["Si", 0.4322, 0.6619, 0.8084], ["N", 0.3025, 0.3291, 0.6568], ["O", 0.0315, 0.6408, 0.9006], ["Si", 0.7611, 0.694, 0.6396], ["N", 0.1689, 0.1363, 0.4547], ["Si", 0.1305, 0.5467, 0.903], ["O", 0.6977, 0.1703, 0.892], ["N", 0.8305, 0.7619, 0.8989], ["Si", 0.2106, 0.6472, 0.6902], ["O", 0.625, 0.4994, 0.7252], ["Si", 0.2825, 0.56, 0.5633], ["Si", 0.8382, 0.3918, 0.8153], ["N", 0.8911, 0.8144, 0.7504], ["N", 0.7193, 0.8611, 0.4846], ["Si", 0.848, 0.4497, 0.5131], ["Si", 0.3031, 0.2748, 0.8101], ["Si", 0.652, 0.4019, 0.7555], ["Si", 0.6182, 0.8268, 0.5922], ["O", 0.2408, 0.6247, 0.7352], ["N", 0.1589, 0.4889, 0.4752], ["O", 0.3819, 0.4291, 0.7282], ["O", 0.3652, 0.385, 0.9805], ["O", 0.6586, 0.2756, 0.7385], ["N", 0.4467, 0.9192, 0.9747], ["Si", 0.7374, 0.8335, 0.8696], ["N", 0.4373, 0.6736, 0.9228], ["O", 0.7397, 0.961, 0.8853], ["Si", 0.4025, 0.1705, 0.7358], ["O", 0.2486, 0.9044, 0.6112], ["O", 0.028, 0.8988, 0.9662], ["O", 0.5274, 0.9729, 0.8253], ["O", 0.3392, 0.0739, 0.9243], ["N", 0.0824, 0.4213, 0.8835], ["N", 0.9984, 0.1953, 0.5063], ["Si", 0.0204, 0.4389, 0.8411], ["Si", 0.1213, 0.3523, 0.9244], ["N", 0.1256, 0.0492, 0.5287], ["Si", 0.5231, 0.7792, 0.9072], ["Si", 0.9101, 0.9199, 0.6507], ["N", 0.669, 0.9594, 0.5782], ["Si", 0.0371, 0.224, 0.6288], ["N", 0.2059, 0.1414, 0.9866], ["N", 0.3197, 0.9135, 0.5402], ["N", 0.0686, 0.6946, 0.6917], ["O", 0.4572, 0.5752, 0.7745], ["O", 0.4761, 0.2555, 0.9394], ["Si", 0.7042, 0.2001, 0.8456], ["Si", 0.8114, 0.9208, 0.7281], ["O", 0.798, 0.0173, 0.7617], ["Si", 0.2721, 0.1881, 0.6632], ["O", 0.6891, 0.8849, 0.711], ["N", 0.7007, 0.5758, 0.6601], ["N", 0.9886, 0.4487, 0.5249], ["O", 0.2418, 0.4651, 0.5943], ["N", 0.4651, 0.9201, 0.6837], ["Si", 0.0407, 0.2092, 0.8202], ["Si", 0.0002, 0.1418, 0.9104], ["O", 0.5554, 0.0719, 0.6294], ["O", 0.3785, 0.1739, 0.8317], ["N", 0.0411, 0.6759, 0.4852], ["N", 0.2894, 0.6772, 0.8069], ["O", 0.8025, 0.1282, 0.8262], ["Si", 0.2365, 0.5511, 0.8265], ["N", 0.4807, 0.875, 0.593], ["O", 0.6496, 0.3454, 0.6683], ["N", 0.8215, 0.3274, 0.536], ["Si", 0.8288, 0.8999, 0.5122], ["O", 0.358, 0.0986, 0.6436], ["O", 0.7402, 0.3298, 0.8394], ["N", 0.6036, 0.7852, 0.8678], ["Si", 0.8166, 0.2935, 0.5856], ["O", 0.4818, 0.0666, 0.5506], ["O", 0.2095, 0.2893, 0.5142], ["Si", 0.2639, 0.4061, 0.4942], ["N", 0.9461, 0.5951, 0.7566], ["O", 0.7516, 0.6121, 0.9538], ["Si", 0.2031, 0.4214, 0.6388], ["N", 0.1149, 0.0575, 0.9188], ["N", 0.0501, 0.898, 0.643], ["Si", 0.9656, 0.301, 0.5379], ["N", 0.503, 0.1688, 0.6983], ["N", 0.5396, 0.7068, 0.7024], ["Si", 0.6312, 0.2344, 0.6951], ["Si", 0.8446, 0.106, 0.6687], ["Si", 0.0243, 0.7566, 0.6498], ["O", 0.7423, 0.1782, 0.5871], ["N", 0.9687, 0.3285, 0.816], ["N", 0.8007, 0.399, 0.614], ["N", 0.6255, 0.8013, 0.9439], ["Si", 0.2251, 0.1403, 0.9371], ["Si", 0.152, 0.7214, 0.575], ["O", 0.9257, 0.9444, 0.8176], ["O", 0.4398, 0.888, 0.8995], ["N", 0.8546, 0.0192, 0.5413], ["Si", 0.9711, 0.3487, 0.682], ["O", 0.5094, 0.8708, 0.5077], ["Si", 0.1715, 0.9753, 0.6438], ["O", 0.292, 0.7469, 0.6739], ["O", 0.5037, 0.7717, 0.7984], ["O", 0.1738, 0.2355, 0.815], ["Si", 0.5783, 0.5815, 0.69], ["Si", 0.4309, 0.9764, 0.5189], ["N", 0.588, 0.6751, 0.4753], ["Si", 0.4839, 0.0984, 0.813], ["Si", 0.897, 0.4688, 0.7389], ["Si", 0.5871, 0.8491, 0.823], ["N", 0.6767, 0.0269, 0.9589], ["N", 0.3153, 0.4247, 0.8102], ["N", 0.1492, 0.1293, 0.6405], ["Si", 0.7604, 0.7438, 0.9441], ["N", 0.2463, 0.278, 0.9216], ["N", 0.8745, 0.7757, 0.5345], ["O", 0.0015, 0.3822, 0.7274], ["N", 0.9632, 0.9247, 0.49], ["N", 0.8937, 0.5103, 0.835], ["O", 0.722, 0.1429, 0.6816], ["Si", 0.1416, 0.1742, 0.5004], ["O", 0.1894, 0.8864, 0.4759], ["N", 0.3418, 0.5023, 0.5228], ["Si", 0.7799, 0.0479, 0.5834], ["O", 0.5898, 0.1765, 0.823], ["O", 0.4554, 0.6023, 0.8507], ["O", 0.0104, 0.1648, 0.8639], ["N", 0.0746, 0.3597, 0.6465], ["Si", 0.746, 0.0625, 0.9156], ["N", 0.7916, 0.4219, 0.769], ["O", 0.9909, 0.1255, 0.7873], ["Si", 0.3634, 0.4474, 0.6826], ["Si", 0.1096, 0.9167, 0.9289], ["Si", 0.9669, 0.7469, 0.8803], ["Si", 0.9687, 0.6047, 0.808], ["Si", 0.7418, 0.439, 0.6537], ["Si", 0.9814, 0.0542, 0.5218], ["Si", 0.5895, 0.9158, 0.9713], ["N", 0.0208, 0.2599, 0.9387], ["Si", 0.0009, 0.7203, 0.7375], ["O", 0.1042, 0.7607, 0.766], ["Si", 0.7813, 0.6776, 0.5523], ["O", 0.0799, 0.6893, 0.6129], ["N", 0.9473, 0.7327, 0.8292], ["O", 0.3496, 0.3676, 0.4604], ["O", 0.8492, 0.425, 0.4644], ["Si", 0.3341, 0.8602, 0.6973], ["O", 0.7873, 0.5661, 0.5242], ["Si", 0.6124, 0.7845, 0.5065]]}, "definitions": "The barrier for holes is the channel's valence edge less the insulator's, and that for electrons is the insulator's conduction edge less the channel's. By our own rule, the glass's valence edge passes over one filled level for every 20 anions, which in oxides usually puts it 0.2 to 0.7 eV under the highest, and with nitrogen can put it further. Its conduction edge passes over up to as many empty levels that are spread over fewer than ten atoms.", "run_times": ["r²SCAN and HSE06 on the channel's crystal in our DFT code (8 atoms): 118 s on 16 vCPUs (AMD EPYC).", "melt, quench and vibrations of the glass with PET-MAD, 6 runs (125 atoms): 1,807 to 3,124 s each on 4 vCPUs (AMD EPYC).", "r²SCAN relaxation of the glass in our DFT code, 5 runs (125 atoms): 89 to 434 s each on 16 vCPUs (AMD EPYC).", "levels of the glass in our DFT code, once with HSE06 and twice with dielectric-dependent PBE0, 5 runs (125 atoms): 281 to 481 s each on 16 vCPUs (AMD EPYC, Intel Xeon).", "r²SCAN relaxation of the glass in our DFT code, with no result: 279 s on 16 vCPUs (AMD EPYC).", "melt and quench of the insulator on the channel with PET-MAD, 10 runs (277 atoms): 566 to 2,884 s each on 16 vCPUs (AMD EPYC, Intel Xeon).", "r²SCAN relaxation of the stack in our DFT code, 10 runs (277 atoms): 284 to 769 s each on 16 vCPUs (AMD EPYC, Intel Xeon)."]}